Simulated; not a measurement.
{"series": "exchange with a surface group, as the site's atoms change (reaction: BH₃(g) + H* → BH₂* + H₂(g); crystal: Ge; face: (001)-2×1; cover of the other sites: H)", "what_changes": "the site's atoms", "about": "These values are gathered from the members' own records, and the series may have further members that aren't given here. A pair of members is compared in the methods that have both. The methods disagree on it if two put it in opposite orders, each by more than any stated margin, and it's otherwise too close to tell if one is within that margin. Signs are counted likewise. A percentage is null where the mean size is within the margin. Agreement between methods doesn't show that they're right.", "quantities": [{"quantity": "the reaction energy, in eV", "methods_and_checks": [{"for": ["at a surface Ge atom"], "about": "Plane-wave PAW DFT on slabs in the DFT code, with no zero-point terms. A learned potential proposed the structures, r²SCAN+rVV10 converged them, and any other method is a single point on those. This sort of step hasn't been checked against measurements. Where 17 of our saddles' energies from the gas were set against experiments, mostly for small molecules on silicon and metals, r²SCAN+rVV10 was off by 0.38 eV on average (70% of their mean size), and too low in 16. On the same structures the error was 0.30 eV (55%) in rev-vdW-DF2, 0.28 eV (51%) in RPBE. RPBE has no dispersion term, so can put a state that dispersion binds, as it does a large adsorbed molecule, far too high. The methods' agreement is therefore also counted without it."}, {"for": ["at a surface Sn atom next to Ge"], "about": "Plane-wave PAW DFT on slabs in the DFT code, with no zero-point terms. A learned potential proposed the structures, r²SCAN+rVV10 converged them, and any other method is a single point on those. This sort of step hasn't been checked against measurements. Where 17 of our saddles' energies from the gas were set against experiments, mostly for small molecules on silicon and metals, r²SCAN+rVV10 was off by 0.38 eV on average (70% of their mean size), and too low in 16. On the same structures the error was 0.30 eV (55%) in rev-vdW-DF2, 0.28 eV (51%) in RPBE. RPBE has no dispersion term, so can put a state that dispersion binds, as it does a large adsorbed molecule, far too high. The methods' agreement is therefore also counted without it. A value “on a cluster” is a hybrid's on the slab, corrected to the named method on a cluster that is cut from it, and so isn't independent of that hybrid's."}], "members": [{"member": "at a surface Ge atom", "r²SCAN+rVV10": -0.18, "HSE06-D3(BJ)": -0.19, "rev-vdW-DF2": -0.24, "RPBE": 0.02, "ωB97M-V": 0.0}, {"member": "at a surface Sn atom next to Ge", "note": "In its lowest product a fragment is also bonded to a further atom of the surface, and other members may have missed such a form.", "r²SCAN+rVV10": -0.43, "HSE06-D3(BJ)": -0.41, "rev-vdW-DF2": -0.52, "RPBE": -0.33, "ωB97M-V": -0.14}], "agreement": {"margin": 0.03, "all methods but RPBE": {"on_each_member's_sign": {"agree": 1, "disagree": 0, "too_close_to_tell": 1}, "on_each_pair's_order": {"agree": 1, "disagree": 0}}, "all methods": {"on_each_member's_sign": {"agree": 1, "disagree": 0, "too_close_to_tell": 1}, "on_each_pair's_order": {"agree": 1, "disagree": 0}}, "HSE06-D3(BJ) against r²SCAN+rVV10": {"on_each_member's_sign": {"agree": 2, "disagree": 0}, "on_each_pair's_order": {"agree": 1, "disagree": 0}, "mean_difference": 0.005, "mean_absolute_difference_as_percent_of_the_mean_size": 4.9, "mean_absolute_difference_in_changes_between_members_as_percent_of_their_mean_size": 12.0}, "rev-vdW-DF2 against r²SCAN+rVV10": {"on_each_member's_sign": {"agree": 2, "disagree": 0}, "on_each_pair's_order": {"agree": 1, "disagree": 0}, "mean_difference": -0.075, "mean_absolute_difference_as_percent_of_the_mean_size": 24.6, "mean_absolute_difference_in_changes_between_members_as_percent_of_their_mean_size": 12.0}, "ωB97M-V against r²SCAN+rVV10": {"on_each_member's_sign": {"agree": 1, "disagree": 0, "too_close_to_tell": 1}, "on_each_pair's_order": {"agree": 1, "disagree": 0}, "mean_difference": 0.235, "mean_absolute_difference_as_percent_of_the_mean_size": 77.0, "mean_absolute_difference_in_changes_between_members_as_percent_of_their_mean_size": 44.0}, "RPBE against r²SCAN+rVV10": {"on_each_member's_sign": {"agree": 1, "disagree": 0, "too_close_to_tell": 1}, "on_each_pair's_order": {"agree": 1, "disagree": 0}, "mean_difference": 0.15, "mean_absolute_difference_as_percent_of_the_mean_size": 49.2, "mean_absolute_difference_in_changes_between_members_as_percent_of_their_mean_size": 40.0}}}]}